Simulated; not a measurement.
{"formula": "CoAsP", "space_group": "P2_1/c", "property": "band gap under pressure", "method": {"name": "r²SCAN, from cells of slightly less and more volume with the shape and atoms relaxed, at 0 K", "program": "dft", "known_error": "In our tests of r²SCAN on nine mostly stiff crystals without moments, the gap's dE/d ln V was on average 1.0 eV from the measured one and its dE/dP 7 meV per GPa, though a soft crystal's error per GPa can be many times that."}, "caution": "Some of these results are doubtful; see the notes after them.", "structure": {"cell": {"a": 5.714, "b": 5.678, "c": 5.745, "beta": 114.64}, "sites": [["Co", "4e", 0.2168, 0.0095, 0.2097], ["As", "4e", 0.3431, 0.6274, 0.1382], ["P", "4e", 0.154, 0.1338, 0.8264]], "relaxed_in": "r²SCAN", "starting_structure": "a calculated one from the Alexandria database"}, "values": {"gap_slope_with_pressure_meV_per_GPa": 0.5, "gap_slope_with_log_volume_eV": -0.07, "least_direct_gap_slope_with_log_volume_eV": 0.26, "hydrostatic_bulk_modulus_GPa": 157}, "ground_state": {"method": "r²SCAN", "program": "dft", "energy_above_hull_meV_per_atom": 0, "band_gap_eV": 0.56, "magnetic_order": "none"}, "notes_on_the_results": {"notes": ["With 2% less and more volume (steps of 0.02 in ln V), and the shape and atoms relaxed, the pressure changes by +3.27 and −2.99 GPa, which is a bulk modulus of 157 GPa. Each 1% of volume changes a by 0.32%, b by 0.31% and c by 0.30%, and the angles too.", "The r²SCAN gap changes by +1 meV when squeezed and by −1 meV when stretched, so dE/d ln V is −0.07 eV and dE/dP is 0.5 meV per GPa.", "The least direct gap changes by −6 meV when squeezed and by +4 meV when stretched, so its dE/d ln V is 0.26 eV and its dE/dP is −1.7 meV per GPa.", "A slope of under 1 eV in the volume is within the method's error, so even its sign is unsure.", "The remaining notes are on the crystal's structure and ground state.", "At its size, the gap in r²SCAN is typically 20 to 40% too narrow, by our tests, and can be under half the real one."]}, "run_times": {"this_property": ["r²SCAN relaxation in a fixed cell, 7 runs (12 atoms, 252 k-points): from 12 s (1 step) to 32 s (4 steps) on 16 vCPUs (Intel Xeon), summing to 2.7 min.", "r²SCAN single point with band energies, 3 runs (12 atoms, 150 k-points, bands at 98 k-points): 8 to 11 s each on 16 vCPUs (Intel Xeon), summing to 28 s.", "Together these used 50 vCPU-minutes."]}}